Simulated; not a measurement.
{"formula": "YPdGa4", "space_group": "Cmcm", "property": "optical response and colour of a metal", "method": {"name": "r²SCAN", "program": "dft", "known_error": "In our tests on 21 metals, its reflectance near 633 nm missed the measured one by 4 percentage points in the median, but by 19 to 28 in copper, TiN and AuAl₂, and in an earlier test by 38 in VN."}, "notes": ["The spectrum is that of independent particles, without local fields or spin–orbit coupling. The free electrons' damping isn't calculated, but taken as 0.1 eV. The transitions between bands are smeared by 0.1 eV, and their lifetimes, which would smooth peaks and dips, are left out.", "A reflectance is a flat surface's at normal incidence, and the colour is that of its mirror reflection in daylight. They and ε are means over polarisations. The film is free-standing and has that mean ε, and the sunlight is AM1.5G. The sphere is far smaller than the wavelength, and a value for a range is a mean over photon energy.", "The lowest plasmon is taken as the first energy at which ε₁ rises through zero with an ε₂ under 2, or under 5 if that zero is sharp. The strongest peak of energy loss can lie far higher. Over 8 eV ε₁ often grazes zero, so the plasmon can be many eV wide, and another zero could have counted. Its energy hasn't been tested against measurement."], "structure": {"cell": {"a": 4.219, "b": 15.387, "c": 6.659}, "sites": [["Y", "4c", 0, 0.3789, 0.25], ["Pd", "4c", 0, 0.7229, 0.25], ["Ga", "4a", 0, 0, 0], ["Ga", "4c", 0, 0.5636, 0.25], ["Ga", "8f", 0, 0.1767, 0.0515]], "relaxed_in": "r²SCAN", "starting_structure": "a guess, made by putting other elements into another crystal's structure, and relaxing or resizing it with learned potentials"}, "values": {"unscreened_plasma_energy_of_free_electrons_eV": 4.6, "least_unscreened_plasma_energy_over_polarisations_eV": 3.65, "polarisation_of_plasmon_and_onset": "along a", "lowest_plasmon_eV": 14.15, "interband_onset_eV": null, "reflectance_percent": {"450 nm": 63, "550 nm": 64, "633 nm": 66, "650 nm": 66}, "permittivity_at_633_nm": {"ε1": -7.6, "ε2": 31}, "interband_ε2": {"0.5 eV": 73, "0.75 eV": 56, "1 eV": 43, "1.25 eV": 35, "1.5 eV": 37, "2 eV": 30, "3 eV": 16, "5 eV": 6.3}, "plasmonic_quality_−ε1/ε2_at_633_nm": 0.25, "colour_CIELAB": {"L*": 84, "a*": 0, "b*": 1, "C*": 1}, "sunlight_absorbed_by_an_opaque_piece_percent": 34, "daylight_through_a_10_nm_film_percent": 15, "width_of_hyperbolic_range_eV": 0.0, "absorption_of_a_small_sphere_in_water_um2_per_um3": {"400 to 700 nm": 12, "700 to 1350 nm": 3.7}, "mean_interband_ε2_from_800_to_2500_nm": 47}, "ground_state": {"method": "r²SCAN", "program": "dft", "energy_above_hull_meV_per_atom": 26, "magnetic_order": "none"}, "notes_on_the_results": {"notes": ["The free electrons' plasma energy is 4.60 eV (5.4 along a, 3.7 along b and 4.5 along c). The plasmon is given for light polarised along a, where the crystal conducts best. With the transitions between bands, the lowest plasmon lies at 14.15 eV, where that polarisation's ε₁ rises through zero and ε₂, with the free electrons' part, is 0.48.", "For light polarised along a, the ε₂ of the transitions between bands is already over 1 at 0.3 eV, the lowest energy that is looked at, so no onset is given. A clear window, in which it stays under 1 just above the plasmon, is looked for only where the plasmon lies under 5 eV.", "At 633 nm, by axis, ε is −9.6 + 25i along a, 0.34 + 36i along b and −14 + 32i along c. Depending on the polarisation, it reflects 65% along a, 63% along b and 69% along c, a contrast of 7 points by the unrounded values.", "The absorption of a small sphere of it in water has no strong, clear peak between 0.5 and 5 eV, but rises to 82 μm² per μm³ by 5 eV. The sphere's plasmon needs ε₁ near −3.5 and a small ε₂.", "From 0.58 eV to 1.98 eV, ε₁ is negative for one polarisation and positive for another. But to count as hyperbolic it has to be larger in size than ε₂ in both, and no such range is 0.05 eV wide. Within that stretch it comes nearest at 0.88 eV, where ε is −37 + 49i along a, 18 + 47i along b and −21 + 60i along c."]}, "run_times": {"this_property": ["r²SCAN single point with independent-particle optics (12 atoms, 320 k-points, 80-point k-mesh for the optics, 166 bands, k·p interpolation between the k-points): 2.4 min on 4 vCPUs (AMD EPYC)."]}}